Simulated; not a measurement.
{"material": "GaN with Sc on 25% of the cation sites, as a (0001) film at -2% biaxial strain", "wanted": "its permittivity, stiffness and piezoelectric constants", "series": ["GaN with n Sc on cation sites, in a cell of 48 formula units, as a film at -2% strain: the number n changes", "GaN with 12 Sc on cation sites, in a cell of 48 formula units, as a film: the strain changes"], "method": "Plane-wave PAW DFT in our DFT code, at 0 K, in a neutral periodic cell of 48 formula units, Ga36Sc12N48, with a smooth cutoff centred at 570 eV (510 in HSE06). Structures were searched with the learned potential PET-MAD, and relaxed on the forces of r²SCAN+rVV10. The cations are in one fixed quasi-random arrangement. The film is a bulk cell with no surfaces, whose plane is held at this strain from the same composition's stress-free wurtzite phase (positive is tensile). Its height is free. Values in r²SCAN, PBEsol and LDA are each relaxed again in that functional, on its own lattice. Gaps are between the last filled and the first empty level on four k-points that include Γ, after a search for lower electronic states, and HSE06's are on the r²SCAN+rVV10 structures. Optical permittivities and Born charges are by perturbation theory, on k-points that our DFT code refines. The ions' harmonic response, the stiffness and the Berry phases are by finite differences on a shifted 2×2×2 k-mesh.", "definitions": "Permittivities are relative and at fixed strain, stiffnesses are at fixed field, and piezoelectric constants are the proper ones. All are those of one domain, with no part from moving walls, hopping defects or a change of phase. Axis 3 is c, from a cation to the anion that it bonds along c, and the tensors are averaged about it. d33f = e33/C33 and e31f = e31 − e33·C13/C33 are a clamped film's, kt² = e33²/(e33² + ε₀·ε33·C33), and the sound speed is the longitudinal one at open circuit. Stiffnesses are the slopes of the stress in the strained state, and C13 is that of σ3. The effective polar frequency is that at which one vibration with all the Born charges' strength would give the ions' part of the permittivity. The shifts are means along axis 3, for a field or a strain along it, and linearity is tested only there. Coordinations are Hoppe's effective ones.", "known_errors": ["Mean errors of r²SCAN+rVV10 against measurements at room temperature, with marks that were set beforehand: undoped wurtzites' stiffness, 5% on 15 values (mark 10%); undoped wurtzites' piezoelectric constants, 17% on 6 values (mark 20%); undoped wurtzites' static permittivity, 8% on 5 values (mark 15%); d33 in wurtzite alloys other than AlScN, 57% on 4 values (mark 30%), which misses; their gain in d33, 37% on 6 changes with doping (mark 50%); wurtzites' optical permittivity, 12% on 11 values (mark 10%) and 37% on 5 changes with doping (mark 50%), which misses.", "For GaN alone, the sizes were off by these amounts: static permittivity +0 to +1% (2 values); stiffness −2 to +5% (5 values); optical permittivity +1% (1 value).", "Most alloys' measured values are films' or resonators', and laboratories differ by up to about half, so that error may not all be the method's. Strained films, GaN's piezoelectric constants and hosts other than AlN, GaN and ZnO weren't checked against measurements.", "Against denser k-meshes, in three alloys, the semilocal permittivities, stiffnesses and e33 moved by 0.2% at most, and the shears' e by under 2%.", "In 8 polar cells VASP, along our DFT code's patterns of shifts, differed on average by 12.6% in the ions' part of ε33, 1.2% in e33 and 0.3% in C33.", "In 12 nitride alloys, the standard deviation between two or three quasi-random arrangements was 0 to 8% in e33, 1 to 12% in d33f and 0 to 5% in ε33."], "phases": {"wurtzite": {"static_permittivity_33": {"r²SCAN+rVV10": 11.65, "r²SCAN": 11.74, "PBEsol": 12.3, "LDA": 11.91}, "static_permittivity_11": {"r²SCAN+rVV10": 10.03, "r²SCAN": 10.08, "PBEsol": 10.62, "LDA": 10.33}, "optical_permittivity_33": {"r²SCAN+rVV10": 5.82, "r²SCAN": 5.81, "PBEsol": 6.32, "LDA": 6.21}, "optical_permittivity_11": {"r²SCAN+rVV10": 5.6, "r²SCAN": 5.58, "PBEsol": 6.07, "LDA": 5.97}, "e33_C_per_m2": {"r²SCAN+rVV10": 0.98, "r²SCAN": 0.9, "PBEsol": 0.92, "LDA": 1.01}, "e31_C_per_m2": {"r²SCAN+rVV10": -0.64, "r²SCAN": -0.61, "PBEsol": -0.62, "LDA": -0.65}, "e15_C_per_m2": {"r²SCAN+rVV10": -0.4, "r²SCAN": -0.38, "PBEsol": -0.39, "LDA": -0.41}, "d33f_pm_per_V": {"r²SCAN+rVV10": 3.09, "r²SCAN": 2.87, "PBEsol": 3.07, "LDA": 3.17}, "e31f_C_per_m2": {"r²SCAN+rVV10": -1.04, "r²SCAN": -0.97, "PBEsol": -1.0, "LDA": -1.08}, "thickness_coupling_kt2_percent": {"r²SCAN+rVV10": 2.8, "r²SCAN": 2.4, "PBEsol": 2.5, "LDA": 2.9}, "C33_GPa": {"r²SCAN+rVV10": 316, "r²SCAN": 315, "PBEsol": 301, "LDA": 318}, "C11_GPa": {"r²SCAN+rVV10": 322, "r²SCAN": 321, "PBEsol": 305, "LDA": 322}, "C12_GPa": {"r²SCAN+rVV10": 161, "r²SCAN": 157, "PBEsol": 153, "LDA": 165}, "C13_GPa": {"r²SCAN+rVV10": 129, "r²SCAN": 125, "PBEsol": 124, "LDA": 135}, "C44_GPa": {"r²SCAN+rVV10": 71, "r²SCAN": 73, "PBEsol": 67, "LDA": 70}, "sound_speed_along_c_km_per_s": {"r²SCAN+rVV10": 7.7, "r²SCAN": 7.69, "PBEsol": 7.51, "LDA": 7.63}, "gap_eV": {"r²SCAN+rVV10": 3.03, "r²SCAN": 3.04, "PBEsol": 2.57, "LDA": 2.77, "HSE06": 3.89}, "lattice_constants_A": {"r²SCAN+rVV10": [3.202, 5.283], "r²SCAN": [3.208, 5.294], "PBEsol": [3.203, 5.289], "LDA": [3.174, 5.241]}, "what_explains_them_in_r²SCAN+rVV10": {"c_over_a": 1.65, "mean_u": 0.3757, "least_and_most_buckling_of_a_column_A": [0.53, 0.71], "volume_per_cation_site_A3": 23.45, "density_g_per_cm3": 5.491, "by_element": {"Ga": {"coordination": 4.0, "bond_A": 1.939, "bader_charge_e": 1.65, "born_charge_11_33_e": [2.66, 2.78], "shift_against_N_pm_per_MV_per_cm": 0.24, "shift_against_N_pm_per_percent_of_strain": 0.64}, "Sc": {"coordination": 4.0, "bond_A": 2.057, "bader_charge_e": 1.88, "born_charge_11_33_e": [3.05, 3.22], "shift_against_N_pm_per_MV_per_cm": 0.32, "shift_against_N_pm_per_percent_of_strain": 2.01}, "N": {"coordination": 3.9, "bond_A": 1.962, "bader_charge_e": -1.71, "born_charge_11_33_e": [-2.76, -2.89]}}, "mean_stress_in_the_plane_GPa": -7.2, "effective_polar_frequency_11_33_per_cm": [564, 516], "ions'_part_of_the_permittivity_33": {"linear": 5.83, "between fields of ±1 MV/cm": 5.83}, "with_the_ions_clamped": {"e33_C_per_m2": -0.99, "C33_GPa": 411}, "ions'_part_of_e33_C_per_m2": {"linear": 1.97, "between strains of ±0.5%": 1.97}}}}, "changes": {"from": "GaN with Sc on 25% of the cation sites, as a (0001) film at 0% biaxial strain", "the wurtzite phase's static permittivity along c": {"r²SCAN+rVV10": -0.85, "r²SCAN": -0.83, "PBEsol": -0.91, "LDA": -0.91, "methods_agree_on_the_sign": "yes"}, "the wurtzite phase's e33, in C/m²": {"r²SCAN+rVV10": -0.54, "r²SCAN": -0.53, "PBEsol": -0.56, "LDA": -0.57, "methods_agree_on_the_sign": "yes"}, "the wurtzite phase's d33 with its plane clamped, in pm/V": {"r²SCAN+rVV10": -2.55, "r²SCAN": -2.44, "PBEsol": -2.7, "LDA": -2.71, "methods_agree_on_the_sign": "yes"}, "the wurtzite phase's thickness coupling kt², in %": {"r²SCAN+rVV10": -4.4, "r²SCAN": -4.0, "PBEsol": -4.3, "LDA": -4.7, "methods_agree_on_the_sign": "yes"}, "the wurtzite phase's C33, in GPa": {"r²SCAN+rVV10": 47, "r²SCAN": 45, "PBEsol": 45, "LDA": 49, "methods_agree_on_the_sign": "yes"}}, "r²SCAN+rVV10_structure_of_the_wurtzite_phase": {"cell_A": [[9.605, 0.0, 0.0], [0.0, 11.091, 0.0], [0.0, 0.0, 10.566]], "fractional_positions": {"Ga": "0.9993 0.0031 0.9985; 0.1629 0.2515 0.0015; 0.9991 0.1645 0.2498; 0.1630 0.4140 0.2477; 0.9951 0.0012 0.5010; 0.1572 0.2525 0.4995; 0.9963 0.1682 0.7504; 0.1610 0.4160 0.7522; 0.9988 0.4984 0.9976; 0.0006 0.6686 0.2524; 0.1598 0.9189 0.2550; 0.9961 0.4989 0.5027; 0.1588 0.7514 0.5020; 0.9936 0.6650 0.7470; 0.1604 0.9182 0.7470; 0.3304 0.1719 0.2578; 0.5031 0.4124 0.2537; 0.5063 0.2493 0.4983; 0.3323 0.4977 0.0046; 0.5014 0.7489 0.9966; 0.5045 0.9199 0.2545; 0.5071 0.7500 0.5039; 0.5036 0.9150 0.7466; 0.8349 0.2488 0.9981; 0.6693 0.1628 0.2562; 0.6724 0.9980 0.5016; 0.8339 0.2494 0.5032; 0.6723 0.1646 0.7465; 0.8367 0.4165 0.7511; 0.6678 0.5025 0.9981; 0.8362 0.7489 0.9976; 0.8373 0.9184 0.2516; 0.6736 0.5011 0.5043; 0.8339 0.7503 0.5015; 0.6740 0.6699 0.7510; 0.8379 0.9160 0.7479", "Sc": "0.1562 0.7497 0.9979; 0.3304 0.9996 0.0068; 0.5033 0.2541 0.0056; 0.3332 0.9973 0.4887; 0.3292 0.1642 0.7439; 0.5051 0.4168 0.7467; 0.3327 0.6700 0.2481; 0.3296 0.4965 0.4934; 0.3318 0.6687 0.7472; 0.6725 0.9963 0.9972; 0.8359 0.4135 0.2485; 0.6691 0.6707 0.2471", "N": "0.0001 0.0021 0.1852; 0.1634 0.2485 0.1877; 0.9966 0.1649 0.4358; 0.1511 0.4131 0.4309; 0.9980 0.0046 0.6856; 0.1533 0.2547 0.6835; 0.9996 0.1682 0.9365; 0.1653 0.4165 0.9388; 0.0080 0.5066 0.1817; 0.1586 0.7573 0.1928; 0.9969 0.6637 0.4384; 0.1513 0.9133 0.4375; 0.9995 0.5001 0.6880; 0.1527 0.7541 0.6872; 0.9880 0.6575 0.9295; 0.1588 0.9222 0.9306; 0.3318 0.0027 0.2097; 0.5020 0.2455 0.2025; 0.3303 0.1799 0.4430; 0.5136 0.4146 0.4393; 0.3326 0.9876 0.6855; 0.5094 0.2428 0.6819; 0.3277 0.1722 0.9402; 0.5003 0.4263 0.9411; 0.3340 0.4889 0.1924; 0.5005 0.7621 0.1797; 0.3330 0.6773 0.4470; 0.5146 0.9114 0.4375; 0.3242 0.4943 0.6869; 0.5123 0.7513 0.6870; 0.3359 0.6626 0.9464; 0.4986 0.9105 0.9301; 0.6694 0.9998 0.1949; 0.8328 0.2394 0.1831; 0.6710 0.1636 0.4409; 0.8336 0.4145 0.4452; 0.6711 0.9985 0.6881; 0.8339 0.2513 0.6880; 0.6740 0.1692 0.9298; 0.8330 0.4148 0.9389; 0.6606 0.4968 0.1818; 0.8442 0.7563 0.1824; 0.6698 0.6650 0.4436; 0.8349 0.9149 0.4375; 0.6799 0.5069 0.6883; 0.8349 0.7528 0.6857; 0.6694 0.6683 0.9384; 0.8457 0.9108 0.9316"}}, "run_times": ["one phase's search with PET-MAD, and its r²SCAN+rVV10 relaxations in our DFT code, 2 runs (96 atoms): 131 to 198 s each on 4 vCPUs (AMD EPYC).", "one phase's r²SCAN+rVV10 relaxations in our DFT code as a clamped film, with starts and steps from PET-MAD (96 atoms): 144 s on 8 vCPUs (AMD EPYC).", "r²SCAN+rVV10 relaxations and responses to fields and strains, for 1 phase, in our DFT code (96 atoms): 118 s on one H200.", "the phases relaxed again in r²SCAN, in our DFT code, with steps from PET-MAD (96 atoms): 103 s on 8 vCPUs (AMD EPYC).", "r²SCAN relaxations and responses to fields and strains, for 1 phase, in our DFT code (96 atoms): 87 s on one H200.", "the phases relaxed again in PBEsol, in our DFT code, with steps from PET-MAD (96 atoms): 74 s on 8 vCPUs (AMD EPYC).", "PBEsol relaxations and responses to fields and strains, for 1 phase, in our DFT code (96 atoms): 72 s on one H200.", "the phases relaxed again in LDA, in our DFT code, with steps from PET-MAD (96 atoms): 91 s on 8 vCPUs (AMD EPYC).", "LDA relaxations and responses to fields and strains, for 1 phase, in our DFT code (96 atoms): 58 s on one H200.", "HSE06 single points in our DFT code, with a search for lower electronic states (96 atoms): 15 s on one H200."]}